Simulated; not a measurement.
{"material": "amorphous SiO₂/largely crystalline HfO₂ with an oxide layer of 50% P and 50% Yb, at 3.6×10¹⁴ cations/cm²", "family": "thinner and thicker dipole layers between amorphous silica and largely crystalline hafnia", "design": {"dopant": "P", "codopant": "Yb", "share": 50, "cations": 4}, "added_cations_1e14_per_cm2": {"P": 1.81, "Yb": 1.81}, "method": "Learned potentials made this structure. NEP89 quenched the two films, and PET-MAD relaxed them, and then, with every mass set to 25 u, melted the middle of the stack at 5000 K, held it at 3200 K for 4.5 ps, cooled it to 1400 K in 9 ps and then to 100 K, and relaxed it. r²SCAN in VASP at 420 eV (PAW, Γ point, dipole correction) then relaxed it for up to 12 steps, towards 0.12 eV/Å. Atoms tagged 0 stayed where the potentials put them, and those tagged 2 moved as one body. A threshold shift is the vacuum step of a blank, which is the same stack with a layer of HfO₂, less this stack's. The learned potential is poor for open 4f shells, so it melted Lu in place of Yb, and only the DFT relaxation tells the two apart. There Yb is trivalent, with its 4f electrons held in the core, so their levels are left out of the gap. In trials with P alone, at eight cations a cell, no chain of bonds joined the silica to the hafnia in 3 of 16 cells. The shift of such a cell is that of two separate faces with the oxide between them, and not of a bonded gate stack. Our DFT code has no PAW file of Eu, Gd or Yb with 4f in the core, so VASP calculated these cells. The undoped ones are our DFT code's. The blank's layer has as many cations as this one. What HSE06 adds to the blank is taken from a blank with eight. No cell was tested for whether bonds still join the silica to the hafnia.", "check_against_measurements": "At this dose the method failed its check. With La, Al and Y, mean shifts from the blank were 0.165 V off, where predicting no shift gives 0.166, though the three came out in the measured order. From the stack with no layer, which wasn't the check's zero, they were 0.05 V off. The measured values were interpolated or scaled from other doses, and the other elements and quantities are unchecked at this one. No measured shift was compared for P. No measured shift was compared for Yb.", "limits": "There is no silicon channel, gate metal or fixed charge, and the layer was put at the interface by hand. The potentials have no explicit long-range electrostatics. PET-MAD's energies favour large dipoles more than r²SCAN's do, so it probably exaggerates differences between layers. The slab's free faces can set its gap. The melt's height is fixed by an assumed volume for each oxide, which the added thickness mostly repeats.", "note": "This is one small glass. Its step scatters from glass to glass by 0.6 to 1.2 V, depending on the layer, so only the mean of many is a prediction. A state's shares are of its weight inside VASP's PAW spheres, and another division would give other shares.", "zero_of_the_shifts": "The blank only adds HfO₂ to HfO₂, which should shift nothing, yet its vacuum step lies 0.21 ± 0.05 V from that of the stack with no layer, for an unknown cause. So the zero of these shifts is unsure by about that much, and those from the blank were mostly more negative than the measured ones. This layer's mean shift is negative from the blank and positive from the stack with no layer, so the calculation doesn't show which way it moves a threshold.", "threshold_shift_of_all_cells_V": {"mean": -0.205, "standard_error": 0.078, "cells": 126, "mean_from_the_stack_with_no_layer": 0.014}, "r2SCAN": {"vacuum_step_hafnia_less_silica_eV": -0.06, "slab_gap_eV": 4.112, "highest_filled_state_shares": {"O": 0.94, "Si": 0.0, "Hf": 0.06, "Yb": 0.0, "P": 0.0}, "lowest_empty_state_shares": {"O": 0.16, "Si": 0.0, "Hf": 0.83, "Yb": 0.01, "P": 0.0}, "threshold_shift_V": -0.599, "largest_force_left_eV_per_angstrom": 0.237, "dopants": {"P": {"effective_coordination_number": 3.98, "oxygen_bond_angstrom": 1.54, "share_of_its_oxygens_on_Si": 0.0, "share_of_its_oxygens_on_Hf": 0.75}, "Yb": {"effective_coordination_number": 4.53, "oxygen_bond_angstrom": 2.19, "share_of_its_oxygens_on_Si": 0.11, "share_of_its_oxygens_on_Hf": 0.67}}, "Si_O_Si_bridges": 46, "oxygens_on_one_Si": 4, "O_O_bonds": 0}, "structure_from_the_learned_potentials": {"cell_angstrom": [10.5, 10.5, 28.0], "elements": "O O Si O O Si O O O O Si Si O Si O O Si Si Si O Si O O O Si Si O O O O Si Si O O O O Si O O O O O Si O Si Si O Si O O O O Si O O O O O O O O Si O Si Si Si O O Si O O O O O Hf O O O O O O Hf Hf Hf Hf O Hf Hf O O O O O O O Hf O Hf O O O O O O Hf O Hf Hf O O Hf O Hf O O O O O Hf Hf Hf O O Hf O O O Hf O O O Hf Hf O O Hf O O O O Hf Hf O O O O O Yb O P O P O O O Yb", "tags": "100111001101111001110010100101000110100000010100001100010110011111110101211221212111122111112222212112211222112221221111111122221112212212112222111111111111", "positions_angstrom": [[7.916, 3.338, 12.145], [4.109, 6.675, 7.351], [1.584, 4.051, 7.874], [9.318, 9.512, 12.056], [6.698, 6.079, 11.278], [2.541, 0.966, 11.784], [2.352, 7.379, 5.598], [8.678, 5.124, 7.491], [2.68, 1.045, 10.158], [8.817, 3.513, 9.61], [1.629, 8.667, 6.318], [7.049, 6.082, 12.908], [1.855, 5.0, 11.958], [1.994, 8.419, 9.492], [6.779, 10.295, 12.123], [1.655, 8.47, 7.944], [7.398, 9.168, 8.407], [2.454, 5.464, 10.516], [8.171, 10.293, 11.235], [6.004, 4.717, 13.306], [3.836, 0.393, 6.176], [2.869, 3.189, 7.406], [9.583, 1.516, 16.263], [0.127, 3.354, 7.71], [1.282, 3.584, 12.537], [7.943, 5.652, 6.127], [7.91, 9.407, 5.307], [0.795, 9.172, 10.285], [6.96, 10.434, 7.487], [5.232, 0.615, 10.178], [5.672, 6.67, 7.771], [6.789, 10.482, 5.866], [5.194, 10.15, 5.626], [3.446, 9.181, 9.604], [1.969, 6.929, 10.071], [5.534, 3.272, 6.532], [0.434, 9.313, 11.855], [0.074, 8.82, 5.83], [6.182, 8.06, 8.466], [6.534, 6.389, 6.439], [7.602, 4.289, 5.255], [2.514, 9.981, 5.924], [3.943, 3.288, 6.177], [5.694, 1.999, 12.707], [9.007, 8.393, 6.033], [5.411, 0.636, 11.804], [3.984, 0.674, 7.781], [2.973, 6.073, 6.345], [8.116, 2.613, 7.158], [3.692, 1.853, 5.422], [10.468, 3.146, 11.684], [1.889, 4.376, 9.452], [9.042, 3.619, 8.006], [3.614, 4.779, 5.522], [7.008, 1.477, 5.222], [4.067, 5.65, 10.609], [8.846, 6.849, 5.48], [2.466, 2.479, 12.292], [8.46, 5.606, 13.557], [8.65, 8.45, 7.631], [5.913, 5.393, 8.739], [3.848, 0.247, 9.343], [8.737, 1.256, 10.893], [9.018, 2.84, 11.071], [6.316, 3.436, 12.285], [5.612, 5.268, 10.337], [0.914, 8.056, 12.719], [5.727, 3.715, 10.803], [7.038, 2.917, 5.992], [7.842, 9.54, 9.874], [1.665, 5.462, 7.096], [3.928, 0.251, 12.387], [0.349, 6.01, 22.772], [9.754, 2.473, 19.141], [3.127, 4.449, 18.448], [7.99, 7.752, 20.763], [5.269, 0.756, 20.958], [1.35, 0.143, 18.074], [8.034, 2.5, 22.718], [8.984, 4.49, 17.114], [0.344, 2.511, 22.777], [4.858, 4.944, 15.444], [5.137, 7.738, 18.695], [0.831, 7.981, 14.682], [8.763, 5.774, 15.552], [0.342, 9.513, 22.778], [6.742, 4.251, 22.345], [8.314, 7.708, 18.568], [9.418, 9.438, 19.068], [3.7, 2.508, 19.096], [2.959, 4.883, 16.308], [6.707, 6.354, 18.534], [7.99, 4.249, 20.76], [8.034, 9.497, 22.723], [5.269, 4.256, 20.955], [1.492, 7.762, 22.349], [0.019, 0.758, 20.961], [3.198, 0.758, 18.27], [2.739, 7.768, 20.762], [5.028, 4.245, 17.394], [5.189, 0.756, 17.419], [7.989, 0.748, 20.765], [5.269, 7.759, 20.957], [0.177, 6.302, 15.372], [6.932, 4.283, 17.904], [0.017, 7.761, 20.962], [4.154, 2.507, 21.244], [6.74, 7.752, 22.348], [6.728, 9.028, 18.74], [4.214, 3.141, 14.842], [1.49, 0.761, 22.352], [8.039, 5.996, 22.718], [9.405, 2.506, 21.246], [1.406, 3.189, 17.523], [5.593, 2.504, 22.772], [2.785, 9.513, 22.722], [4.452, 7.851, 16.862], [6.712, 2.588, 18.958], [10.44, 4.36, 18.549], [10.042, 0.697, 18.268], [2.228, 3.122, 15.679], [8.26, 7.549, 16.48], [4.363, 6.837, 14.654], [6.396, 0.662, 18.978], [2.74, 4.259, 20.759], [2.79, 6.011, 22.713], [2.787, 2.514, 22.721], [9.407, 6.005, 21.246], [3.007, 1.296, 16.224], [6.78, 5.245, 15.931], [4.119, 6.068, 19.167], [9.403, 9.508, 21.249], [6.738, 0.751, 22.349], [1.479, 5.491, 18.673], [5.596, 6.005, 22.769], [4.157, 6.008, 21.24], [9.378, 6.076, 19.145], [0.019, 4.256, 20.961], [9.815, 9.096, 14.876], [4.212, 9.634, 19.145], [1.494, 4.259, 22.347], [4.152, 9.508, 21.248], [5.592, 9.504, 22.776], [2.74, 0.765, 20.766], [7.388, 0.528, 15.145], [1.256, 0.154, 12.322], [2.693, 8.626, 15.266], [5.0, 1.166, 15.387], [7.936, 0.556, 17.588], [8.055, 1.394, 16.248], [7.179, 2.635, 16.278], [4.164, 8.181, 15.377], [1.057, 3.566, 14.128], [5.099, 9.343, 14.977], [6.818, 7.522, 13.535], [7.726, 8.903, 14.811]]}, "structure_after_r2SCAN": {"cell_angstrom": [10.5, 10.5, 28.0], "elements": "O O Si O O Si O O O O Si Si O Si O O Si Si Si O Si O O O Si Si O O O O Si Si O O O O Si O O O O O Si O Si Si O Si O O O O Si O O O O O O O O Si O Si Si Si O O Si O O O O O Hf O O O O O O Hf Hf Hf Hf O Hf Hf O O O O O O O Hf O Hf O O O O O O Hf O Hf Hf O O Hf O Hf O O O O O Hf Hf Hf O O Hf O O O Hf O O O Hf Hf O O Hf O O O O Hf Hf O O O O O Yb O P O P O O O Yb", "tags": "100111001101111001110010100101000110100000010100001100010110011111110101211221212111122111112222212112211222112221221111111122221112212212112222111111111111", "positions_angstrom": [[7.885, 3.249, 12.134], [4.109, 6.675, 7.351], [1.584, 4.051, 7.874], [9.274, 9.531, 12.045], [6.696, 6.129, 11.236], [2.49, 1.018, 11.766], [2.352, 7.379, 5.598], [8.678, 5.124, 7.491], [2.65, 1.104, 10.136], [8.778, 3.524, 9.594], [1.629, 8.667, 6.318], [7.104, 6.062, 12.844], [1.812, 5.034, 11.913], [1.979, 8.445, 9.499], [6.752, 10.332, 12.119], [1.655, 8.47, 7.944], [7.398, 9.168, 8.407], [2.455, 5.487, 10.499], [8.139, 10.308, 11.215], [5.998, 4.758, 13.234], [3.836, 0.393, 6.176], [2.869, 3.189, 7.406], [9.42, 1.847, 16.085], [0.127, 3.354, 7.71], [1.213, 3.632, 12.479], [7.943, 5.652, 6.127], [7.91, 9.407, 5.307], [0.768, 9.172, 10.294], [6.96, 10.434, 7.487], [5.211, 0.651, 10.181], [5.672, 6.67, 7.771], [6.789, 10.482, 5.866], [5.194, 10.15, 5.626], [3.42, 9.223, 9.616], [1.994, 6.951, 10.044], [5.534, 3.272, 6.532], [0.397, 9.348, 11.864], [0.074, 8.82, 5.83], [6.182, 8.06, 8.466], [6.534, 6.389, 6.439], [7.602, 4.289, 5.255], [2.514, 9.981, 5.924], [3.943, 3.288, 6.177], [5.613, 2.03, 12.707], [9.007, 8.393, 6.033], [5.364, 0.657, 11.81], [3.984, 0.674, 7.781], [2.973, 6.073, 6.345], [8.116, 2.613, 7.158], [3.692, 1.853, 5.422], [10.454, 3.125, 11.59], [1.904, 4.389, 9.436], [9.042, 3.619, 8.006], [3.614, 4.779, 5.522], [7.008, 1.477, 5.222], [4.066, 5.644, 10.606], [8.846, 6.849, 5.48], [2.411, 2.522, 12.303], [8.491, 5.49, 13.446], [8.65, 8.45, 7.631], [5.913, 5.393, 8.739], [3.826, 0.286, 9.35], [8.721, 1.242, 10.812], [8.988, 2.82, 11.036], [6.296, 3.443, 12.276], [5.611, 5.277, 10.332], [0.86, 8.118, 12.77], [5.743, 3.721, 10.778], [7.038, 2.917, 5.992], [7.804, 9.52, 9.88], [1.665, 5.462, 7.096], [3.868, 0.283, 12.354], [0.13, 6.282, 22.544], [9.57, 2.754, 18.934], [2.947, 4.729, 18.264], [7.77, 8.023, 20.536], [5.05, 1.028, 20.731], [1.165, 0.424, 17.846], [7.814, 2.771, 22.49], [8.798, 4.746, 16.927], [0.125, 2.782, 22.55], [4.705, 5.186, 15.312], [4.948, 8.013, 18.502], [0.765, 8.216, 14.727], [8.574, 6.03, 15.389], [0.123, 9.785, 22.551], [6.522, 4.523, 22.117], [8.112, 7.996, 18.382], [9.22, 9.725, 18.861], [3.51, 2.77, 18.886], [2.809, 5.142, 16.117], [6.525, 6.633, 18.386], [7.77, 4.52, 20.532], [7.814, 9.768, 22.496], [5.049, 4.528, 20.727], [1.272, 8.033, 22.122], [-0.2, 1.03, 20.734], [3.021, 1.003, 18.093], [2.52, 8.039, 20.535], [4.865, 4.531, 17.254], [5.018, 0.983, 17.285], [7.77, 1.02, 20.538], [5.049, 8.031, 20.729], [-0.013, 6.592, 15.366], [6.764, 4.609, 17.763], [-0.202, 8.033, 20.735], [3.934, 2.778, 21.016], [6.521, 8.023, 22.12], [6.523, 9.31, 18.565], [4.09, 3.386, 14.716], [1.27, 1.033, 22.125], [7.819, 6.267, 22.49], [9.185, 2.777, 21.019], [1.247, 3.446, 17.358], [5.373, 2.776, 22.544], [2.566, 9.784, 22.495], [4.471, 7.976, 16.603], [6.552, 2.874, 18.751], [10.26, 4.65, 18.357], [9.871, 0.982, 18.082], [2.111, 3.334, 15.559], [8.104, 7.836, 16.334], [4.313, 7.056, 14.377], [6.281, 0.96, 18.792], [2.521, 4.531, 20.531], [2.571, 6.283, 22.486], [2.568, 2.786, 22.493], [9.187, 6.277, 21.018], [2.89, 1.53, 16.056], [6.622, 5.514, 15.807], [3.918, 6.354, 18.958], [9.183, 9.78, 21.022], [6.519, 1.023, 22.122], [1.296, 5.772, 18.436], [5.377, 6.276, 22.541], [3.938, 6.28, 21.013], [9.172, 6.345, 18.932], [-0.201, 4.528, 20.733], [9.78, 9.382, 14.815], [3.928, 9.825, 18.92], [1.275, 4.53, 22.12], [3.933, 9.78, 21.02], [5.372, 9.776, 22.548], [2.52, 1.037, 20.538], [7.304, 0.772, 14.951], [1.198, 0.211, 12.288], [2.69, 8.852, 15.098], [4.914, 1.434, 15.261], [7.782, 0.832, 17.386], [7.905, 1.674, 16.051], [6.953, 2.859, 16.059], [4.149, 8.377, 15.148], [0.902, 3.694, 14.044], [5.101, 9.532, 14.771], [7.014, 7.476, 13.585], [7.688, 9.151, 14.662]]}, "run_times": ["melt and quench of 2 cells with the learned potential PET-MAD, 64 runs (156 atoms): 1,892 to 5,159 s each on 4 vCPUs (AMD EPYC, Intel Xeon).", "r²SCAN relaxation in VASP, 128 runs (156 atoms): 728 to 9,802 s each on 16 vCPUs (AMD EPYC, Intel Xeon).", "HSE06 single point in VASP, 4 runs (156 atoms): 1,035 to 1,265 s each on 16 vCPUs (AMD EPYC, Intel Xeon)."]}